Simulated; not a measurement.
{"formula": "LiMgPO4", "space_group": "Pnma", "property": "electric field gradients and quadrupole couplings", "method": {"name": "r²SCAN", "program": "dft", "known_error": "In our tests on 74 crystals, 83 quadrupole couplings of various elements lay typically 10% from the measured ones, and within 25% four times in five, though small ones can be far off."}, "notes": ["The gradients are for atoms at rest. Vzz is the tensor's principal value of largest size. A coupling is the size of eQVzz/h, for the isotope's tabulated quadrupole moment Q (Stone, IAEA, INDC(NDS)-0833, 2021). A site's number counts its element's sites in the structure's order.", "The remaining notes are on the crystal's structure and ground state.", "The gap in r²SCAN is typically 20 to 30% too narrow, by our tests."], "values": {"sites": {"Li": {"Vzz_1e21_V_per_m2": -0.076, "asymmetry": 0.24, "isotope": "7Li", "quadrupole_coupling_size_MHz": 0.073, "highest_NQR_line_MHz": 0.037}, "Mg": {"Vzz_1e21_V_per_m2": 1.14, "asymmetry": 0.16, "Vzz_axis": "at 79° to its shortest bond (to O)", "isotope": "25Mg", "quadrupole_coupling_size_MHz": 5.5, "highest_NQR_line_MHz": 1.64}, "P": {"Vzz_1e21_V_per_m2": -1.45, "asymmetry": 0.52}, "O1": {"Vzz_1e21_V_per_m2": 8.59, "asymmetry": 0.22, "isotope": "17O", "quadrupole_coupling_size_MHz": 5.32, "highest_NQR_line_MHz": 1.58}, "O2": {"Vzz_1e21_V_per_m2": 8.69, "asymmetry": 0.23, "isotope": "17O", "quadrupole_coupling_size_MHz": 5.38, "highest_NQR_line_MHz": 1.6}, "O3": {"Vzz_1e21_V_per_m2": 8.36, "asymmetry": 0.18, "isotope": "17O", "quadrupole_coupling_size_MHz": 5.18, "highest_NQR_line_MHz": 1.54}}}, "structure": {"cell": {"a": 10.118, "b": 5.891, "c": 4.679}, "sites": [["Li", "4a", 0, 0, 0], ["Mg", "4c", 0.2226, 0.25, 0.4821], ["P", "4c", 0.4057, 0.25, 0.9165], ["O", "4c", 0.0478, 0.25, 0.7012], ["O", "4c", 0.3996, 0.25, 0.242], ["O", "8d", 0.1658, 0.5432, 0.2791]], "relaxed_in": "r²SCAN", "starting_structure": "a measured one from the Crystallography Open Database"}, "ground_state": {"method": "r²SCAN", "program": "dft", "energy_above_hull_meV_per_atom": 0, "magnetic_order": "none"}, "run_times": {"this_property": ["r²SCAN single point with electric field gradients (28 atoms, 144 k-points): 8 s on 16 vCPUs (AMD EPYC)."]}}